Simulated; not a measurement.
{"formula": "RbFeF4", "space_group": "P4/mmm", "property": "phonon spectrum", "method": {"name": "harmonic phonons by finite displacements in r²SCAN+U", "program": "Our DFT code for the forces and phonopy 4.13 for the interpolation, with our own scripts for the force constants and sums", "known_error": "In our tests of r²SCAN, 11 of 136 crystals with a measured structure had an imaginary mode, and in 7 crystals whose lowest mode was at 20i to 73i cm⁻¹, VASP's lay within 9 cm⁻¹ of it."}, "notes": ["The force constants are from frozen waves at 7 distinct wavevectors, on a superlattice that is at least 10 Å across.", "The LO–TO splitting is from Born charges and ε∞ found by perturbation theory in our DFT code with PBEsol+U, on the crystal as relaxed in PBEsol+U, with a U of 3.5 eV on Fe, so the longitudinal modes and the highest frequency are less sure than the rest.", "The optical frequencies at Γ are without the shift of the longitudinal modes.", "The zone's boundary is listed only where a wave doubles the cell.", "The dispersion's lines are in the reciprocal axes of the conventional cell, and run from Γ up to the wave that doubles the primitive cell. A point with * is interpolated, which is least sure for the lowest branches, and can make a real mode imaginary. At ζ = 0 the longitudinal modes have their shift for that direction.", "A negative frequency is an imaginary one.", "The remaining notes are on the crystal's structure and ground state.", "A real form can lie above another if it is made at high pressure or temperature. DFT can also misrank two forms, as r²SCAN puts rutile above anatase, and hcp Co above bcc.", "In our tests on five chlorides and bromides, the gap in r²SCAN with a U was up to 1.5 eV too narrow. We have tested no fluoride, whose gap may be several eV too narrow.", "r²SCAN+U can choose the wrong magnetic order, or give one to a crystal that really has none."], "caution": "Some of these results are doubtful; see the notes after them.", "structure": {"cell": {"a": 3.888, "c": 6.427}, "sites": [["Rb", "1a", 0, 0, 0], ["Fe", "1d", 0.5, 0.5, 0.5], ["F", "2e", 0, 0.5, 0.5], ["F", "2h", 0.5, 0.5, 0.2058]], "relaxed_in": "r²SCAN+U (U = 2.5 eV on Fe)", "starting_structure": "a calculated one from the Materials Project"}, "values": {"has_imaginary_modes": true, "most_imaginary_frequency_cm-1": -87, "most_imaginary_at": "M", "highest_frequency_cm-1": 632, "optical_frequencies_at_gamma_cm-1": [45, 50, 50, 134, 134, 158, 162, 162, 203, 203, 271, 515, 519, 521, 521], "highest_longitudinal_frequency_at_gamma_cm-1": 610, "frequencies_at_zone_boundary_cm-1": {"M": [-87, -66, -66, 24, 75, 75, 167, 168, 168, 256, 256, 259, 362, 362, 452, 456, 509, 628], "A": [-87, -52, -52, 21, 76, 76, 158, 158, 193, 259, 259, 259, 361, 361, 400, 456, 556, 626], "X": [-71, 34, 38, 75, 84, 93, 150, 159, 169, 186, 199, 233, 257, 390, 455, 514, 517, 591], "Z": [15, 15, 40, 40, 80, 98, 129, 129, 158, 170, 170, 201, 201, 285, 489, 521, 521, 628], "R": [19, 31, 35, 59, 81, 116, 136, 168, 171, 180, 181, 244, 273, 384, 408, 517, 562, 587]}, "dispersion_cm-1": {"(ζ, 0, 0)": {"ζ = 0": [0, 0, 0, 45, 50, 66, 134, 136, 158, 162, 162, 203, 271, 277, 515, 519, 521, 610], "ζ = 1/8*": [13, 24, 40, 51, 54, 100, 128, 137, 140, 161, 188, 204, 269, 286, 505, 518, 521, 613], "ζ = 1/4*": [-27, 32, 33, 65, 73, 101, 140, 147, 160, 163, 203, 210, 265, 316, 485, 517, 520, 612], "ζ = 3/8*": [-60, 34, 36, 73, 87, 88, 148, 159, 160, 191, 194, 226, 260, 363, 466, 515, 518, 600], "ζ = 1/2": [-71, 34, 38, 75, 84, 93, 150, 159, 169, 186, 199, 233, 257, 390, 455, 514, 517, 591]}, "(ζ, ζ, 0)": {"ζ = 0": [0, 0, 0, 45, 50, 66, 134, 136, 158, 162, 162, 203, 271, 277, 515, 519, 521, 610], "ζ = 1/8*": [12, 36, 44, 52, 80, 113, 113, 128, 154, 160, 199, 222, 268, 286, 497, 513, 518, 622], "ζ = 1/4*": [-45, 31, 58, 61, 68, 79, 138, 162, 164, 201, 230, 262, 275, 313, 472, 492, 515, 632], "ζ = 3/8*": [-64, -55, -49, 28, 72, 75, 160, 168, 170, 245, 249, 257, 335, 346, 457, 469, 511, 631], "ζ = 1/2": [-87, -66, -66, 24, 75, 75, 167, 168, 168, 256, 256, 259, 362, 362, 452, 456, 509, 628]}, "(0, 0, ζ)": {"ζ = 0": [0, 0, 0, 50, 50, 100, 134, 134, 158, 162, 162, 203, 203, 274, 515, 521, 521, 609], "ζ = 1/8*": [5, 5, 29, 48, 48, 100, 133, 133, 158, 163, 163, 203, 203, 276, 511, 521, 521, 612], "ζ = 1/4*": [10, 10, 45, 45, 55, 100, 131, 131, 158, 166, 166, 202, 202, 280, 501, 521, 521, 619], "ζ = 3/8*": [13, 13, 41, 41, 73, 99, 129, 129, 158, 168, 168, 202, 202, 284, 492, 521, 521, 626], "ζ = 1/2": [15, 15, 40, 40, 80, 98, 129, 129, 158, 170, 170, 201, 201, 285, 489, 521, 521, 628]}}, "density_of_states": {"bin_width_cm-1": 40, "percent_of_modes": [8, 14, 8, 8, 11, 8, 9, 2, 2, 2, 3, 3, 5, 4, 2, 5], "percent_imaginary": 5.2}, "mean_frequency_cm-1": null, "zero_point_energy_meV_per_atom": null, "vibrational_entropy_J_per_K_mol_atoms": null, "isochoric_heat_capacity_J_per_K_mol_atoms": null}, "ground_state": {"method": "r²SCAN+U", "program": "our DFT code", "energy_above_hull_meV_per_atom": 18, "magnetic_order": "antiferromagnetic"}, "notes_on_the_results": {"notes": ["There are imaginary modes at 3 of the 7 wavevectors that were calculated. The lowest calculated mode is 87i cm⁻¹ at M. It has 100% of its kinetic energy on F, and moves the atoms mostly perpendicular to c. F moves furthest. So the crystal would distort at 0 K, unless zero-point motion prevents it. Heat can make such a structure stable, which harmonic phonons can't show.", "The sums over the modes don't count as values, since they need every mode to be real. With every imaginary mode, which is 5.2% of all, taken as a real one of the same size, the sums over the zone give a mean frequency of 232 cm⁻¹, a zero-point energy of 43.2 meV per atom, and at 298 K an entropy of 33.2 and a heat capacity of 21.7 J/(K·mol of atoms). The lowest gap in the spectrum runs from 390 to 400 cm⁻¹.", "The forces are those of its calculated antiferromagnetic order at 0 K.", "The remaining notes are on the crystal's structure and ground state.", "The crystal lies 18 meV per atom above another structure of this formula, a measured one (COD 1000439) in space group Pbcm."]}, "run_times": {"this_property": ["Our DFT code, r²SCAN+U single point (12 atoms, 72 k-points, spin-polarised): 18 s on 4 vCPUs (Intel Xeon).", "Our DFT code, r²SCAN+U single point, 28 runs (spin-polarised): from 8 s (12 atoms, 72 k-points) to 44 s (24 atoms, 36 k-points) on 16 vCPUs (Intel Xeon), summing to 8.1 min.", "Our DFT code, PBEsol+U single point, 2 runs (12 atoms, spin-polarised): 6 s (75 k-points) and 8 s (200 k-points) on 4 vCPUs (Intel Xeon).", "Our DFT code, PBEsol+U relaxation (12 atoms, 75 k-points, spin-polarised, 5 steps): 11 s on 4 vCPUs (Intel Xeon).", "Our DFT code, PBEsol+U single point with band energies, 2 runs (12 atoms, 200 k-points, spin-polarised): 9 s (bands at 8 k-points) and 14 s (bands at 35 k-points) on 4 vCPUs (Intel Xeon).", "Our DFT code, PBEsol+U DFPT permittivity and Born charges with their ground state (12 atoms, 75 k-points, further k-points of its own for the field's response, spin-polarised): 16 s on 16 vCPUs (Intel Xeon).", "phonopy, phonon spectrum and thermal properties from given force constants (6 atoms): 2 s on 4 vCPUs (AMD EPYC).", "phonopy, phonon density of states from given force constants (6 atoms): 2 s on 4 vCPUs (AMD EPYC).", "phonopy, phonon dispersion from given force constants (6 atoms): 2 s on 4 vCPUs (AMD EPYC).", "Together these used 2.3 vCPU-hours."]}}